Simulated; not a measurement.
{"formula": "YbPdH3", "space_group": "Pm-3m", "property": "plasma frequency and Fermi velocity", "method": {"name": "r²SCAN", "program": "The DFT code and BoltzTraP2 26.3.1", "known_error": "In our tests on 28 metals, its plasma frequencies missed the measured ones by 13% in the median and were mostly too high, most of all in the magnets Fe and FeSn, at 1.7 and 2.6 times the measured."}, "notes": ["BoltzTraP2 interpolated the bands from 168 irreducible k-points. The sums over the Fermi surface are at 300 K, without spin–orbit coupling. The plasma frequency is Drude's, unscreened. All electrons are taken to have one mean free path λ, which isn't calculated. Correlations that make electrons heavier are left out.", "The remaining notes are on the crystal's structure and ground state.", "r²SCAN binds trivalent Yb too weakly, by about 0.6 eV for each Yb atom beyond its usual error, and divalent YbCl₂ by 0.4, in our tests against measurement. It also puts Yb's filled 4f levels too high, which narrows the gap of a compound of divalent Yb or closes it."], "caution": "The crystal's structure or ground state is in some doubt; see the notes after the results.", "values": {"plasma_frequency_eV": 4.34, "rms_fermi_velocity_1e5_m_per_s": 5.5, "resistivity_times_mean_free_path_1e-16_ohm_m2": 14.8}, "structure": {"cell": {"a": 3.692}, "sites": [["Yb", "1a", 0, 0, 0], ["Pd", "1b", 0.5, 0.5, 0.5], ["H", "3c", 0, 0.5, 0.5]], "relaxed_in": "r²SCAN", "starting_structure": "a calculated one from the Materials Project"}, "ground_state": {"method": "r²SCAN", "program": "dft", "energy_above_hull_meV_per_atom": 12, "magnetic_order": "none"}, "notes_on_the_results": {"notes": ["On their own k-mesh, these sums have 0.24 states per eV and atom at the Fermi level.", "The remaining notes are on the crystal's structure and ground state.", "Spin–orbit coupling takes the ground state's density of states at the Fermi level from 0.26 to 1.61 per eV per atom. So large a change may come from a sharp peak, and is then unreliable."]}, "run_times": {"this_property": ["r²SCAN single point with band energies, 3 runs (5 atoms, 864 k-points): from 5 s (bands at 70 k-points) to 9 s (bands at 320 k-points) on 4 vCPUs (AMD EPYC), summing to 20 s.", "BoltzTraP2, band interpolation and Boltzmann transport, 2 runs (5 atoms, 9 bands): 35 s (168 irreducible k-points) and 37 s (70 irreducible k-points) on 4 vCPUs (AMD EPYC).", "Together these used 6.1 vCPU-minutes."]}}